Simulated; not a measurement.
{"formula": "Bi2MnF8", "space_group": "C2/m", "property": "phonon spectrum", "method": {"name": "harmonic phonons by finite displacements in r²SCAN+U", "program": "Our DFT code for the forces and phonopy 4.13 for the interpolation, with our own scripts for the force constants and sums", "known_error": "In our tests of r²SCAN, 11 of 136 crystals with a measured structure had an imaginary mode, and in 7 crystals whose lowest mode was at 20i to 73i cm⁻¹, VASP's lay within 9 cm⁻¹ of it."}, "notes": ["The force constants are from frozen waves at 8 distinct wavevectors, on a superlattice that is at least 7 Å across.", "Its magnetic state has less symmetry than its space group, as has any distortion that comes with it, which can split modes, and where it makes two kinds of one named point, the softer is listed.", "The LO–TO splitting is from Born charges and ε∞ found by perturbation theory in our DFT code with PBEsol+U, on the crystal as relaxed in PBEsol+U, with a U of 3.9 eV on Mn, so the longitudinal modes and the highest frequency are less sure than the rest.", "The optical frequencies at Γ are without the shift of the longitudinal modes.", "The zone's boundary is listed only where a wave doubles the cell.", "A negative frequency is an imaginary one.", "Wavevectors q are in the reciprocal axes of the conventional cell.", "The vibrations are calculated without spin–orbit coupling, which can shift them with such heavy atoms.", "The remaining notes are on the crystal's structure and ground state.", "In our tests on five chlorides and bromides, the gap in r²SCAN with a U was up to 1.5 eV too narrow. We have tested no fluoride, whose gap may be several eV too narrow.", "With spin–orbit coupling a gap in r²SCAN+U is usually too narrow, so it needn't be nearer the real one than the gap without.", "r²SCAN+U can choose the wrong magnetic order, or give one to a crystal that really has none."], "caution": "Some of these results are doubtful; see the notes after them.", "values": {"has_imaginary_modes": true, "most_imaginary_frequency_cm-1": -50, "most_imaginary_at": "q = (1/2, 1/2, 0)", "highest_frequency_cm-1": 469, "optical_frequencies_at_gamma_cm-1": [-25, -24, 25, 78, 82, 118, 120, 141, 165, 169, 180, 189, 191, 214, 218, 221, 227, 253, 268, 275, 279, 299, 320, 333, 351, 366, 370, 371, 428, 429], "highest_longitudinal_frequency_at_gamma_cm-1": 469, "frequencies_at_zone_boundary_cm-1": {"q = (1/2, 1/2, 0)": [-50, -9, 64, 70, 82, 95, 107, 125, 128, 133, 136, 160, 163, 175, 186, 190, 208, 211, 219, 234, 256, 269, 278, 295, 304, 305, 320, 344, 373, 381, 416, 421, 433], "q = (1, 0, 0)": [-21, 23, 42, 50, 71, 75, 78, 94, 103, 131, 146, 147, 152, 168, 170, 209, 230, 241, 250, 268, 268, 273, 278, 288, 297, 345, 351, 365, 366, 382, 394, 428, 438], "q = (0, 0, 1/2)": [-20, 24, 25, 53, 73, 84, 95, 100, 122, 133, 157, 166, 170, 171, 176, 190, 199, 232, 243, 261, 263, 267, 278, 290, 290, 342, 344, 365, 374, 375, 412, 418, 454], "q = (1, 0, 1/2)": [-16, 22, 39, 59, 69, 73, 97, 99, 113, 121, 125, 151, 169, 186, 206, 209, 210, 222, 236, 246, 247, 250, 275, 289, 310, 338, 360, 367, 374, 378, 397, 424, 467], "q = (1/2, 1/2, 1/2)": [27, 28, 58, 83, 88, 102, 117, 134, 138, 146, 147, 158, 160, 171, 171, 191, 196, 211, 214, 230, 232, 243, 278, 289, 299, 313, 318, 357, 374, 388, 412, 426, 441]}, "dispersion_cm-1": {"(ζ, 0, 0)": {"ζ = 0": [-24, 0, 0, 0, 25, 30, 78, 82, 118, 120, 165, 169, 179, 189, 190, 214, 215, 218, 227, 253, 267, 275, 279, 299, 314, 333, 351, 365, 366, 370, 398, 429, 432], "ζ = 1/2*": [-20, 21, 29, 41, 50, 53, 80, 81, 108, 126, 161, 162, 170, 172, 180, 205, 226, 230, 243, 251, 271, 275, 285, 293, 302, 344, 349, 365, 368, 373, 396, 427, 436], "ζ = 1": [-21, 23, 42, 50, 71, 75, 78, 94, 103, 131, 146, 147, 152, 168, 170, 209, 230, 241, 250, 268, 268, 273, 278, 288, 297, 345, 351, 365, 366, 382, 394, 428, 438]}, "(0, ζ, 0)": {"ζ = 0": [-25, 0, 0, 0, 25, 70, 82, 118, 120, 141, 165, 169, 180, 189, 191, 214, 215, 221, 227, 253, 268, 275, 279, 299, 320, 333, 348, 351, 366, 371, 413, 428, 429], "ζ = 5/12*": [-54, 21, 56, 79, 82, 95, 114, 126, 129, 131, 137, 164, 168, 177, 180, 193, 204, 216, 219, 230, 244, 277, 284, 298, 303, 306, 322, 343, 371, 380, 413, 427, 429], "ζ = 1/2*": [-53, -1, 61, 74, 75, 104, 114, 117, 129, 130, 133, 160, 164, 175, 187, 190, 206, 214, 221, 231, 250, 273, 279, 300, 302, 306, 319, 341, 374, 382, 412, 426, 431], "ζ = 1": [-21, 23, 42, 50, 71, 75, 78, 94, 103, 131, 146, 147, 152, 168, 170, 209, 230, 241, 250, 268, 268, 273, 278, 288, 297, 345, 351, 365, 366, 382, 394, 428, 438]}, "(0, 0, ζ)": {"ζ = 0": [-24, 0, 0, 0, 25, 26, 78, 82, 120, 139, 142, 165, 169, 183, 189, 214, 218, 221, 227, 253, 265, 275, 279, 299, 320, 333, 343, 351, 366, 370, 390, 429, 465], "ζ = 1/4*": [-19, 23, 31, 46, 66, 66, 75, 84, 112, 130, 146, 162, 168, 181, 185, 203, 216, 224, 231, 254, 265, 268, 285, 299, 303, 333, 344, 363, 368, 374, 404, 422, 461], "ζ = 1/2": [-20, 24, 25, 53, 73, 84, 95, 100, 122, 133, 157, 166, 170, 171, 176, 190, 199, 232, 243, 261, 263, 267, 278, 290, 290, 342, 344, 365, 374, 375, 412, 418, 454]}}, "density_of_states": {"bin_width_cm-1": 25, "percent_of_modes": [2, 4, 5, 5, 8, 7, 8, 6, 7, 6, 6, 6, 5, 4, 5, 4, 5, 3, 1], "percent_imaginary": 2.2}, "mean_frequency_cm-1": null, "zero_point_energy_meV_per_atom": null, "vibrational_entropy_J_per_K_mol_atoms": null, "isochoric_heat_capacity_J_per_K_mol_atoms": null}, "structure": {"cell": {"a": 13.727, "b": 3.931, "c": 5.352, "beta": 110.99}, "sites": [["Bi", "4i", 0.3364, 0, 0.3347], ["Mn", "2a", 0, 0, 0], ["F", "4i", 0.0939, 0, 0.4262], ["F", "4i", 0.1579, 0, 0.9565], ["F", "4i", 0.2879, 0, 0.6938], ["F", "4i", 0.4844, 0, 0.2219]], "relaxed_in": "r²SCAN+U (U = 1.7 eV on Mn)", "starting_structure": "a calculated one from the Alexandria database"}, "ground_state": {"method": "r²SCAN+U", "program": "our DFT code", "energy_above_hull_meV_per_atom": 44, "magnetic_order": "antiferromagnetic"}, "notes_on_the_results": {"notes": ["There are imaginary modes at 6 of the 8 wavevectors that were calculated. The lowest calculated mode is 50i cm⁻¹ at q = (1/2, 1/2, 0). It has 58% of its kinetic energy on F and 42% on Bi. F moves furthest. So the crystal would distort at 0 K, unless zero-point motion prevents it. Heat can make such a structure stable, which harmonic phonons can't show.", "The sums over the modes don't count as values, since they need every mode to be real. With every imaginary mode, which is 2.2% of all, taken as a real one of the same size, the sums over the zone give a mean frequency of 217 cm⁻¹, a zero-point energy of 40.4 meV per atom, and at 298 K an entropy of 30.7 and a heat capacity of 22.3 J/(K·mol of atoms).", "The forces are those of its calculated antiferromagnetic order at 0 K.", "The dispersion's lines are in the reciprocal axes of the conventional cell, and run from Γ up to the wave that doubles the primitive cell. A point with * is interpolated, which is least sure for the lowest branches, and can make a real mode imaginary. At ζ = 0 the longitudinal modes have their shift for that direction. On a superlattice under 10 Å across, a low mode with * can be off by half or more, as one was in our test of HfVGe. A mode with * that lies below the lowest calculated one may be the interpolation's own error. The moments make some equivalent directions unlike. Each line is only one of those, and its indices don't say which."]}, "run_times": {"this_property": ["Our DFT code, r²SCAN+U single point, 163 runs (spin-polarised): from 7 s (22 atoms, 48 k-points) to 52 s (44 atoms, 24 k-points) on 16 vCPUs, summing to 65 min.", "Our DFT code, PBEsol+U single point, 2 runs (22 atoms, spin-polarised): 9 s (48 k-points) and 9 s (150 k-points) on 16 vCPUs.", "Our DFT code, PBEsol+U relaxation (22 atoms, 48 k-points, spin-polarised, 9 steps): 13 s on 16 vCPUs (AMD EPYC).", "Our DFT code, PBEsol+U single point with band energies, 3 runs (22 atoms, 150 k-points, spin-polarised): from 29 s (bands at 45 k-points) to 56 s (bands at 180 k-points) on 16 vCPUs (Intel Xeon), summing to 2.0 min.", "Our DFT code, PBEsol+U DFPT permittivity and Born charges with their ground state (22 atoms, 36 k-points, further k-points of its own for the field's response, spin-polarised): 38 s on 16 vCPUs (AMD EPYC).", "phonopy, phonon spectrum and thermal properties from given force constants (11 atoms): 9 s on 4 vCPUs (AMD EPYC).", "phonopy, phonon density of states from given force constants (11 atoms): 5 s on 4 vCPUs (AMD EPYC).", "phonopy, phonon dispersion from given force constants (11 atoms): 3 s on 4 vCPUs (AMD EPYC).", "Together these used 18 vCPU-hours."]}}